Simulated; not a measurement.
{"material": "amorphous SiO₂/largely crystalline HfO₂ with an oxide layer of 75% V and 25% Zr", "family": "dipole layers between amorphous silica and largely crystalline hafnia", "design": {"dopant": "Zr", "codopant": "V", "share": 75}, "added_cations_1e14_per_cm2": {"V": 5.44, "Zr": 1.81}, "method": "Learned potentials made this structure. NEP89 quenched the two films, and PET-MAD relaxed them, and then, with every mass set to 25 u, melted the middle of the stack at 5000 K, held it at 3200 K for 4.5 ps, cooled it to 1400 K in 9 ps and then to 100 K, and relaxed it. r²SCAN at 500 eV (PAW, Γ point, dipole correction) then relaxed it for up to 12 steps, towards 0.12 eV/Å. Atoms tagged 0 stayed where the potentials put them, and those tagged 2 moved as one body. The undoped stacks' and crystalline oxides' values were calculated beforehand in the DFT code, with the same PAW files. A threshold shift is the vacuum step of a blank, which is the same stack with a layer of HfO₂, less this stack's.", "check_against_measurements": "This method missed its check: for six elements, differences between mean shifts were 0.32 V off, where 0.25 was allowed and predicting no change gives 0.44. That supports a large change's direction, and not its size. The other quantities are unchecked. No measured shift was compared for V. No measured shift was compared for Zr.", "limits": "There is no silicon channel, gate metal or fixed charge, and the layer was put at the interface by hand. The potentials have no explicit long-range electrostatics. PET-MAD's energies favour large dipoles more than r²SCAN's do, so it probably exaggerates differences between layers. The slab's free faces can set its gap. The melt's height is fixed by an assumed volume for each oxide, which the added thickness mostly repeats.", "note": "This is one small glass. Its step scatters from glass to glass by 0.6 to 1.2 V, depending on the layer, so only the mean of many is a prediction. A state's shares are as the DFT code divides it among the atoms, and another division would give other shares.", "zero_of_the_shifts": "The blank only adds HfO₂ to HfO₂, which should shift nothing, yet its vacuum step lies 0.26 ± 0.05 V from that of the stack with no layer, for an unknown cause. So the zero of these shifts is unsure by about that much, and those from the blank were mostly more negative than the measured ones. This layer's mean shift is negative from the blank and positive from the stack with no layer, so the calculation doesn't show which way it moves a threshold.", "threshold_shift_of_all_cells_V": {"mean": -0.141, "standard_error": 0.065, "cells": 125, "mean_from_the_stack_with_no_layer": 0.126}, "r2SCAN": {"vacuum_step_hafnia_less_silica_eV": -0.13, "slab_gap_eV": 1.608, "highest_filled_state_shares": {"O": 0.95, "Si": 0.0, "Hf": 0.05, "Zr": 0.0, "V": 0.0}, "lowest_empty_state_shares": {"O": 0.28, "Si": 0.01, "Hf": 0.01, "Zr": 0.01, "V": 0.69}, "threshold_shift_V": -0.846, "largest_force_left_eV_per_angstrom": 0.107, "dopants": {"V": {"effective_coordination_number": 3.98, "oxygen_bond_angstrom": 1.736, "share_of_its_oxygens_on_Si": 0.16, "share_of_its_oxygens_on_Hf": 0.56}, "Zr": {"effective_coordination_number": 6.31, "oxygen_bond_angstrom": 2.146, "share_of_its_oxygens_on_Si": 0.0, "share_of_its_oxygens_on_Hf": 0.69}}, "Si_O_Si_bridges": 46, "oxygens_on_one_Si": 4, "O_O_bonds": 0}, "structure_from_the_learned_potentials": {"cell_angstrom": [10.5, 10.5, 30.0], "elements": "O O O O O O Si O Si Si Si O O O O O Si Si Si O O O O O O Si Si Si O O O Si O O O O Si O O O O Si O O O O Si Si O O Si Si O O Si O O O O O Si Si Si Si O O O Si O O O Si O O Hf O O Hf O Hf O O O Hf O Hf O O O O Hf O Hf Hf Hf Hf O O O O O O Hf O O O Hf O Hf O O O O Hf O O Hf Hf O O O Hf O O Hf O Hf O O O Hf Hf O O O Hf Hf O O O O Hf O O Zr Zr O O O V O O V O O V O O V O O O O V V O O O O O O", "tags": "101110011011010001010010011000100001011110010000100011110011111001010101211122122221221112212111211211222111121122221212211221122111221221112221111111111111111111111111111", "positions_angstrom": [[7.71, 2.411, 10.041], [5.072, 6.774, 6.502], [5.854, 4.34, 9.408], [7.582, 4.876, 11.219], [0.343, 8.417, 12.004], [7.881, 7.636, 6.164], [1.552, 8.604, 6.507], [6.276, 8.839, 10.881], [4.314, 4.845, 9.618], [4.148, 9.952, 6.339], [8.72, 0.949, 13.088], [4.14, 6.037, 10.725], [2.979, 3.093, 6.409], [3.538, 1.884, 12.504], [3.766, 5.393, 8.231], [9.77, 1.144, 8.596], [4.413, 2.364, 6.64], [6.279, 9.485, 12.367], [8.202, 1.289, 9.0], [3.542, 3.592, 10.363], [1.189, 4.68, 7.991], [5.832, 3.13, 6.332], [2.097, 10.28, 12.207], [2.469, 7.542, 7.371], [9.342, 5.638, 5.443], [0.66, 6.902, 11.566], [3.559, 0.375, 11.908], [9.357, 4.074, 5.89], [6.7, 7.83, 8.356], [0.802, 9.751, 7.37], [1.0, 6.622, 9.976], [0.252, 5.694, 8.852], [4.373, 0.968, 5.792], [9.897, 6.681, 7.851], [2.63, 5.498, 5.908], [8.315, 7.392, 10.246], [3.447, 0.871, 8.793], [10.35, 2.94, 15.372], [0.666, 9.946, 9.999], [5.748, 3.074, 11.702], [9.803, 6.101, 11.961], [7.42, 2.819, 6.612], [1.883, 1.278, 8.61], [3.715, 4.454, 12.818], [0.444, 3.66, 5.802], [4.423, 2.023, 8.229], [1.805, 4.212, 6.534], [0.62, 0.262, 8.61], [7.391, 0.143, 12.593], [3.784, 10.035, 7.932], [9.432, 7.019, 6.311], [6.34, 7.835, 6.778], [4.77, 10.047, 12.6], [9.561, 4.97, 9.668], [7.332, 8.604, 9.666], [1.948, 6.359, 12.363], [8.34, 2.939, 5.204], [7.462, 1.465, 7.545], [4.342, 6.972, 13.112], [3.821, 0.51, 10.319], [4.126, 3.214, 11.858], [8.747, 5.887, 10.744], [3.48, 5.944, 12.211], [3.541, 6.37, 6.957], [8.438, 3.956, 7.288], [7.867, 10.156, 9.397], [2.795, 9.296, 5.634], [6.767, 3.637, 10.564], [5.598, 9.187, 6.214], [9.976, 0.477, 12.138], [0.24, 7.899, 5.768], [0.624, 9.951, 11.61], [7.775, 3.05, 22.778], [2.691, 4.964, 18.991], [2.492, 6.374, 20.623], [5.669, 6.372, 19.207], [7.774, 10.051, 22.778], [3.936, 1.296, 23.275], [3.802, 4.767, 21.126], [1.271, 6.545, 24.37], [7.818, 1.298, 24.735], [10.303, 6.547, 22.976], [10.302, 3.047, 22.978], [7.579, 3.02, 20.594], [2.566, 4.796, 24.746], [1.271, 3.045, 24.371], [0.606, 8.356, 17.528], [1.642, 0.688, 18.581], [8.948, 1.358, 21.022], [7.818, 4.797, 24.733], [6.526, 3.044, 24.365], [0.739, 6.765, 19.792], [9.188, 4.796, 23.262], [2.253, 2.971, 20.699], [2.25, 4.748, 17.094], [2.506, 10.247, 20.695], [0.125, 1.295, 24.791], [3.771, 2.554, 19.182], [5.945, 8.023, 17.465], [5.379, 1.294, 24.796], [6.37, 8.356, 20.686], [8.916, 10.046, 19.102], [1.272, 10.044, 24.371], [0.124, 4.796, 24.792], [2.525, 6.549, 22.789], [6.408, 4.652, 20.768], [10.286, 4.894, 19.679], [3.019, 9.402, 16.568], [2.836, 1.002, 17.126], [10.301, 10.045, 22.979], [0.596, 3.013, 19.43], [3.628, 1.346, 21.276], [5.049, 10.045, 22.983], [6.525, 6.544, 24.364], [2.566, 1.299, 24.747], [5.378, 8.294, 24.796], [5.005, 8.551, 19.203], [9.188, 1.296, 23.263], [0.201, 4.842, 17.457], [2.523, 3.05, 22.787], [7.776, 6.549, 22.778], [7.408, 6.512, 20.678], [9.558, 1.67, 17.383], [2.566, 8.298, 24.744], [3.938, 8.295, 23.273], [8.851, 8.275, 21.126], [7.555, 10.126, 20.636], [5.378, 4.795, 24.796], [7.818, 8.297, 24.732], [5.465, 6.746, 15.474], [9.932, 8.258, 19.306], [10.398, 1.031, 19.508], [0.124, 8.294, 24.793], [5.049, 3.045, 22.983], [3.53, 8.269, 21.047], [6.525, 10.044, 24.365], [9.189, 8.295, 23.262], [8.656, 3.66, 18.887], [6.42, 1.333, 20.778], [7.395, 5.505, 17.063], [5.05, 6.544, 22.981], [3.936, 4.795, 23.274], [2.523, 10.051, 22.788], [8.91, 4.793, 21.173], [8.998, 3.845, 16.911], [4.852, 4.351, 19.345], [3.121, 7.624, 18.648], [6.659, 8.271, 13.425], [6.225, 2.849, 18.879], [5.301, 1.268, 18.906], [7.424, 3.154, 15.516], [2.345, 6.59, 16.215], [10.216, 1.351, 15.802], [1.251, 0.675, 15.807], [2.618, 2.921, 16.58], [7.862, 3.942, 14.123], [6.613, 5.24, 13.634], [1.159, 1.298, 21.109], [5.864, 6.767, 13.899], [9.119, 0.565, 14.619], [9.014, 4.898, 14.743], [3.913, 10.299, 19.179], [1.223, 4.763, 21.151], [5.944, 6.293, 17.282], [2.238, 8.037, 17.18], [8.422, 2.575, 13.04], [8.737, 6.536, 19.196], [0.701, 9.495, 20.212], [4.956, 1.204, 17.27], [4.651, 5.058, 17.308], [6.28, 10.242, 18.944]]}, "structure_after_r2SCAN": {"cell_angstrom": [10.5, 10.5, 30.0], "elements": "O O O O O O Si O Si Si Si O O O O O Si Si Si O O O O O O Si Si Si O O O Si O O O O Si O O O O Si O O O O Si Si O O Si Si O O Si O O O O O Si Si Si Si O O O Si O O O Si O O Hf O O Hf O Hf O O O Hf O Hf O O O O Hf O Hf Hf Hf Hf O O O O O O Hf O O O Hf O Hf O O O O Hf O O Hf Hf O O O Hf O O Hf O Hf O O O Hf Hf O O O Hf Hf O O O O Hf O O Zr Zr O O O V O O V O O V O O V O O O O V V O O O O O O", "tags": "101110011011010001010010011000100001011110010000100011110011111001010101211122122221221112212111211211222111121122221212211221122111221221112221111111111111111111111111111", "positions_angstrom": [[7.723, 2.424, 10.025], [5.072, 6.774, 6.502], [5.863, 4.348, 9.399], [7.591, 4.879, 11.212], [0.364, 8.399, 11.985], [7.881, 7.636, 6.164], [1.552, 8.604, 6.507], [6.331, 8.836, 10.916], [4.326, 4.856, 9.626], [4.148, 9.952, 6.339], [8.786, 0.925, 13.167], [4.17, 6.038, 10.746], [2.979, 3.093, 6.409], [3.558, 1.864, 12.491], [3.766, 5.393, 8.231], [9.77, 1.144, 8.596], [4.413, 2.364, 6.64], [6.336, 9.468, 12.416], [8.202, 1.289, 9.0], [3.554, 3.594, 10.352], [1.189, 4.68, 7.991], [5.832, 3.13, 6.332], [2.145, 10.235, 12.187], [2.469, 7.542, 7.371], [9.342, 5.638, 5.443], [0.69, 6.884, 11.566], [3.601, 0.354, 11.904], [9.357, 4.074, 5.89], [6.7, 7.83, 8.356], [0.802, 9.751, 7.37], [1.015, 6.609, 9.969], [0.252, 5.694, 8.852], [4.373, 0.968, 5.792], [9.897, 6.681, 7.851], [2.63, 5.498, 5.908], [8.34, 7.385, 10.229], [3.447, 0.871, 8.793], [10.399, 2.935, 15.535], [0.667, 9.957, 10.003], [5.76, 3.056, 11.679], [9.83, 6.082, 11.949], [7.42, 2.819, 6.612], [1.883, 1.278, 8.61], [3.729, 4.426, 12.807], [0.444, 3.66, 5.802], [4.423, 2.023, 8.229], [1.805, 4.212, 6.534], [0.62, 0.262, 8.61], [7.457, 0.114, 12.658], [3.784, 10.035, 7.932], [9.432, 7.019, 6.311], [6.34, 7.835, 6.778], [4.822, 10.048, 12.597], [9.564, 4.964, 9.657], [7.347, 8.599, 9.674], [1.988, 6.36, 12.352], [8.34, 2.939, 5.204], [7.462, 1.465, 7.545], [4.394, 6.898, 13.203], [3.844, 0.504, 10.309], [4.14, 3.197, 11.845], [8.76, 5.882, 10.743], [3.525, 5.933, 12.245], [3.541, 6.37, 6.957], [8.438, 3.956, 7.288], [7.87, 10.152, 9.381], [2.795, 9.296, 5.634], [6.776, 3.645, 10.558], [5.598, 9.187, 6.214], [10.028, 0.456, 12.189], [0.24, 7.899, 5.768], [0.655, 9.936, 11.62], [7.885, 2.98, 22.95], [2.825, 4.939, 19.134], [2.602, 6.303, 20.81], [5.831, 6.296, 19.328], [7.884, 9.981, 22.95], [4.046, 1.226, 23.447], [3.918, 4.703, 21.284], [1.381, 6.475, 24.542], [7.929, 1.228, 24.907], [10.413, 6.477, 23.148], [10.412, 2.977, 23.15], [7.679, 2.956, 20.768], [2.676, 4.726, 24.918], [1.381, 2.975, 24.542], [0.728, 8.29, 17.687], [1.746, 0.684, 18.705], [9.054, 1.294, 21.19], [7.928, 4.728, 24.905], [6.636, 2.975, 24.536], [0.861, 6.708, 19.973], [9.298, 4.726, 23.434], [2.372, 2.896, 20.877], [2.338, 4.723, 17.252], [2.639, 10.167, 20.881], [0.235, 1.226, 24.963], [3.865, 2.508, 19.324], [5.992, 7.956, 17.569], [5.489, 1.225, 24.968], [6.491, 8.281, 20.826], [9.035, 9.98, 19.263], [1.382, 9.975, 24.543], [0.234, 4.727, 24.964], [2.635, 6.479, 22.961], [6.511, 4.591, 20.93], [10.401, 4.834, 19.858], [3.11, 9.403, 16.681], [2.943, 0.994, 17.274], [10.411, 9.975, 23.151], [0.71, 2.956, 19.612], [3.75, 1.277, 21.433], [5.159, 9.976, 23.155], [6.635, 6.474, 24.536], [2.676, 1.229, 24.919], [5.488, 8.224, 24.968], [5.126, 8.494, 19.332], [9.299, 1.226, 23.435], [0.298, 4.789, 17.637], [2.634, 2.98, 22.959], [7.886, 6.479, 22.949], [7.536, 6.446, 20.847], [9.597, 1.62, 17.502], [2.676, 8.228, 24.916], [4.048, 8.225, 23.445], [8.982, 8.213, 21.286], [7.675, 10.049, 20.795], [5.488, 4.725, 24.967], [7.928, 8.227, 24.904], [5.627, 6.676, 15.561], [10.063, 8.192, 19.461], [10.519, 0.967, 19.69], [0.234, 8.224, 24.964], [5.16, 2.975, 23.155], [3.64, 8.196, 21.202], [6.636, 9.974, 24.537], [9.299, 8.225, 23.434], [8.756, 3.591, 19.055], [6.52, 1.256, 20.909], [7.536, 5.452, 17.19], [5.16, 6.475, 23.153], [4.046, 4.725, 23.446], [2.634, 9.982, 22.96], [9.018, 4.728, 21.338], [9.077, 3.815, 17.091], [4.958, 4.3, 19.499], [3.243, 7.609, 18.757], [6.682, 8.25, 13.465], [6.322, 2.797, 19.042], [5.418, 1.197, 19.081], [7.547, 3.166, 15.619], [2.472, 6.549, 16.35], [10.273, 1.33, 15.928], [1.312, 0.686, 15.956], [2.729, 2.91, 16.702], [7.975, 3.924, 14.205], [6.708, 5.218, 13.667], [1.279, 1.218, 21.273], [5.941, 6.721, 13.976], [9.203, 0.553, 14.693], [9.14, 4.893, 14.74], [4.031, 10.238, 19.342], [1.347, 4.699, 21.317], [6.064, 6.223, 17.435], [2.36, 8.014, 17.3], [8.492, 2.543, 13.097], [8.851, 6.476, 19.358], [0.834, 9.456, 20.328], [5.072, 1.156, 17.446], [4.774, 5.026, 17.437], [6.406, 10.164, 19.079]]}, "run_times": ["melt and quench of 2 cells with the learned potential PET-MAD, 64 runs (171 atoms): 2,370 to 6,006 s each on 4 vCPUs (AMD EPYC, Intel Xeon).", "r²SCAN relaxation, 128 runs (171 atoms): 114 to 1,258 s each on 16 vCPUs (AMD EPYC, Intel Xeon).", "HSE06 single point, 3 runs (171 atoms): 1,173 to 1,382 s each on 16 vCPUs (Intel Xeon)."]}